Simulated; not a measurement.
{"formula": "Sr2Pd12Ga7", "space_group": "P-6", "property": "electric field gradients and quadrupole couplings", "method": {"name": "r²SCAN", "program": "our DFT code", "known_error": "In our tests on 74 crystals, 83 quadrupole couplings of various elements lay typically 10% from the measured ones, and within 25% four times in five, though small ones can be far off."}, "notes": ["The gradients are for atoms at rest. Vzz is the tensor's principal value of largest size. A coupling is the size of eQVzz/h, for the isotope's tabulated quadrupole moment Q (Stone, IAEA, INDC(NDS)-0833, 2021). A site's number counts its element's sites in the structure's order."], "caution": "Some of these results are doubtful; see the notes after them.", "values": {"sites": {"Sr1": {"Vzz_1e21_V_per_m2": 2.11, "asymmetry": 0.0, "isotope": "87Sr", "quadrupole_coupling_size_MHz": 15.6, "highest_NQR_line_MHz": 2.6}, "Sr2": {"Vzz_1e21_V_per_m2": -3.36, "asymmetry": 0.0, "isotope": "87Sr", "quadrupole_coupling_size_MHz": 24.8, "highest_NQR_line_MHz": 4.13}, "Pd1": {"Vzz_1e21_V_per_m2": -3.88, "asymmetry": 0.59, "isotope": "105Pd", "quadrupole_coupling_size_MHz": 61.9, "highest_NQR_line_MHz": 17.5}, "Pd2": {"Vzz_1e21_V_per_m2": 2.68, "asymmetry": 0.23, "isotope": "105Pd", "quadrupole_coupling_size_MHz": 42.7, "highest_NQR_line_MHz": 12.7}, "Pd3": {"Vzz_1e21_V_per_m2": -6.52, "asymmetry": 0.84, "isotope": "105Pd", "quadrupole_coupling_size_MHz": 104, "highest_NQR_line_MHz": 28.3}, "Pd4": {"Vzz_1e21_V_per_m2": -4.24, "asymmetry": 0.14, "isotope": "105Pd", "quadrupole_coupling_size_MHz": 67.7, "highest_NQR_line_MHz": 20.2}, "Ga1": {"Vzz_1e21_V_per_m2": 1.54, "asymmetry": 0.0, "Vzz_axis": "along c", "isotope": "69Ga", "quadrupole_coupling_size_MHz": 6.35, "highest_NQR_line_MHz": 3.17}, "Ga2": {"Vzz_1e21_V_per_m2": 3.62, "asymmetry": 0.56, "Vzz_axis": "along c", "isotope": "69Ga", "quadrupole_coupling_size_MHz": 15.0, "highest_NQR_line_MHz": 7.86}, "Ga3": {"Vzz_1e21_V_per_m2": 4.17, "asymmetry": 0.59, "Vzz_axis": "at right angles to c", "isotope": "69Ga", "quadrupole_coupling_size_MHz": 17.3, "highest_NQR_line_MHz": 9.11}}}, "structure": {"cell": {"a": 10.106, "c": 4.034}, "sites": [["Sr", "1a", 0, 0, 0], ["Sr", "1d", "1/3", "2/3", 0.5], ["Pd", "3j", 0.1242, 0.3936, 0], ["Pd", "3j", 0.3873, 0.1972, 0], ["Pd", "3k", 0.036, 0.7597, 0.5], ["Pd", "3k", 0.5539, 0.1275, 0.5], ["Ga", "1e", "2/3", "1/3", 0], ["Ga", "3j", 0.0464, 0.5977, 0], ["Ga", "3k", 0.2699, 0.0286, 0.5]], "relaxed_in": "r²SCAN", "starting_structure": "a calculated one from the Alexandria database"}, "ground_state": {"method": "r²SCAN", "program": "our DFT code", "energy_above_hull_meV_per_atom": 35, "magnetic_order": "none"}, "notes_on_the_results": {"notes": ["By Löwdin's projections, Ga1's p orbital along the axis of Vzz holds 0.72 electrons, and the two across it 0.68 each on average; Ga2's p orbital along the axis of Vzz holds 0.67 electrons, and the two across it 0.75 each on average; Ga3's p orbital along the axis of Vzz holds 0.70 electrons, and the two across it 0.76 each on average. These counts move charge from anions to cations, so they compare only between sites with like neighbours, and to about 0.03 electron. In our tests an imbalance of under 0.2 electron followed the gradient poorly.", "The gradient at Pd1, Pd2, Pd3 and Pd4 is what is left of large parts that cancel. In our repeats of gradients over 0.3 × 10²¹ V/m² that passed our other checks, our DFT code's and VASP's sizes differed by over a quarter at 3 of 36 sites of Pd and 12 of 55 of Pt.", "At Sr1, Sr2, Pd1, Pd2, Pd3 and Pd4, a coarser mesh of k-points may change the gradient by up to a quarter, or by 0.04 × 10²¹ V/m² where it is small.", "Where the asymmetry is near 1, Vzz's sign and axis say little."]}, "run_times": {"this_property": ["Our DFT code, r²SCAN single point with electric field gradients, 2 runs (21 atoms): 26 s (300 k-points) and 80 s (784 k-points) on 16 vCPUs (Intel Xeon).", "Our DFT code, r²SCAN single point (21 atoms, 300 k-points): 43 s on 16 vCPUs (Intel Xeon).", "Together these used 40 vCPU-minutes."]}}